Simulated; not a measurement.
{"formula": "Na2ZnB6O11", "space_group": "C2/c", "property": "refractive index and optical absorption", "method": {"name": "r²SCAN by independent particles, moved to HSE06's gap, without excitons, local fields, phonons or spin–orbit coupling", "program": "dft", "known_error": "In our tests on 54 crystals with direct gaps over 1.2 eV, it missed the refractive index measured below the gap by 3% on average, while Abbe numbers were about a quarter too high, and absorption near the edge was often only half the measured."}, "notes": ["The onsets share the error of HSE06's gap. In our tests on 19 crystals other than halides to which it gave over 6 eV, HSE06 missed the measured gap, mostly an edge of absorption, by 0.65 eV on average, and was usually too narrow.", "The remaining notes are on the crystal's structure and ground state.", "The gap in r²SCAN is typically 20 to 30% too narrow, by our tests."], "values": {"refractive_index_at_long_wavelengths": 1.57, "electronic_permittivity": 2.45, "refractive_index_at_589_nm": 1.58, "refractive_index_at_589_nm_by_polarisation": {"nearly perpendicular to the bc plane": 1.54, "along b": 1.58, "at 5° from c": 1.61}, "birefringence_at_long_wavelengths": 0.066, "birefringence_at_589_nm": 0.068, "abbe_number": 77, "onset_of_direct_absorption_at_1_per_μm_eV": 7.09, "onset_above_band_gap_eV": 0.38, "onset_of_direct_absorption_at_10_per_μm_eV": 8.05, "direct_absorption_at_589_nm_per_μm": 0, "efficiency_of_an_ideal_solar_cell_0.5_μm_thick_by_direct_absorption_percent": 0.0}, "structure": {"cell": {"a": 10.679, "b": 7.397, "c": 11.443, "beta": 111.96}, "sites": [["Na", "8f", 0.1441, 0.0874, 0.0352], ["Zn", "4e", 0, 0.3663, 0.25], ["B", "8f", 0.0931, 0.2981, 0.5118], ["B", "8f", 0.1188, 0.2937, 0.7361], ["B", "8f", 0.2356, 0.476, 0.1517], ["O", "4e", 0, 0.6274, 0.25], ["O", "8f", 0.022, 0.2351, 0.3962], ["O", "8f", 0.084, 0.2078, 0.6131], ["O", "8f", 0.1772, 0.4493, 0.5315], ["O", "8f", 0.1863, 0.1711, 0.8413], ["O", "8f", 0.2095, 0.453, 0.7496]], "relaxed_in": "r²SCAN", "starting_structure": "a calculated one from the Materials Project"}, "ground_state": {"method": "r²SCAN", "program": "dft", "energy_above_hull_meV_per_atom": 8, "magnetic_order": "none"}, "notes_on_the_results": {"notes": ["Every transition is moved up by 1.30 eV, which makes the least direct gap 6.76 eV, as in HSE06. The band gap in HSE06 is 6.71 eV, and without phonons nothing is absorbed between the two.", "The transition across r²SCAN's least direct gap, at Γ, is forbidden or nearly so: its Kane energy 2|p|²/m is under 0.01 eV. The first transition at that point whose mean Kane energy is 1 eV or more lies 2.74 eV higher.", "Direct absorption that is under 1 per μm, but can still matter in a thick piece, begins at the least direct gap of 6.76 eV.", "Some polarisation reaches 1 per μm at 6.88 eV, and at 7.63 eV all of them do, a spread of 0.75 eV. The first polarisation lies at 3° from c and the last nearly perpendicular to the bc plane, 84° apart.", "Up to 14 eV, the mean ε₂, smoothed, has peaks of 2.6 at 10.1 eV and 2.0 at 12.4 eV.", "The remaining notes are on the crystal's structure and ground state.", "The crystal's relaxation began in space group Cc with 40 atoms in the primitive cell, and ended within 0.03 Å of the higher symmetry of space group C2/c."]}, "run_times": {"this_property": ["HSE06 single point with band energies (40 atoms, 15 k-points, bands at 6 k-points): 77 s on 16 vCPUs (AMD EPYC).", "r²SCAN single point with independent-particle optics, 2 runs (40 atoms, 48 k-points): 27 s (1 k-point for the optics, 67 empty bands) and 8.6 min (100 empty bands) on 16 vCPUs (AMD EPYC).", "Together these used 2.8 vCPU-hours."]}}